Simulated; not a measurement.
{"formula": "Ba2Au3Sn4Sb", "space_group": "P-4m2", "property": "optical response and colour of a metal", "method": {"name": "r²SCAN", "program": "dft", "known_error": "In our tests on 21 metals, its reflectance near 633 nm missed the measured one by 4 percentage points in the median, but by 19 to 28 in copper, TiN and AuAl₂, and in an earlier test by 38 in VN."}, "notes": ["The spectrum is that of independent particles, without local fields or spin–orbit coupling. The free electrons' damping isn't calculated, but taken as 0.1 eV. The transitions between bands are smeared by 0.1 eV, and their lifetimes, which would smooth peaks and dips, are left out.", "A reflectance is a flat surface's at normal incidence, and the colour is that of its mirror reflection in daylight. They and ε are means over polarisations. The film is free-standing and has that mean ε, and the sunlight is AM1.5G. The sphere is far smaller than the wavelength, and a value for a range is a mean over photon energy.", "r²SCAN puts the filled d bands of Au too high, so any transitions from them begin too low, in a true metal by some tenths of an eV.", "The lowest plasmon is taken as the first energy at which ε₁ rises through zero with an ε₂ under 2, or under 5 if that zero is sharp. The strongest peak of energy loss can lie far higher. Over 8 eV ε₁ often grazes zero, so the plasmon can be many eV wide, and another zero could have counted. Its energy hasn't been tested against measurement.", "The remaining notes are on the crystal's structure and ground state.", "r²SCAN puts grey tin, the reference for Sn, about 0.1 eV per atom too far below white tin, the metal (against the real difference in Mehl et al., arXiv:2010.07168). So a metal's formation energy can be about 0.1 eV too high for each Sn atom, as our fit to measured intermetallics also finds, with a wide scatter. That changes its energy above the hull only where elemental Sn is a competing phase."], "values": {"unscreened_plasma_energy_of_free_electrons_eV": 3.56, "least_unscreened_plasma_energy_over_polarisations_eV": 1.71, "polarisation_of_plasmon_and_onset": "across c", "lowest_plasmon_eV": 11.14, "interband_onset_eV": null, "reflectance_percent": {"450 nm": 55, "550 nm": 56, "633 nm": 59, "650 nm": 59}, "permittivity_at_633_nm": {"ε1": -3.7, "ε2": 20}, "interband_ε2": {"0.5 eV": 68, "0.75 eV": 32, "1 eV": 30, "1.25 eV": 27, "1.5 eV": 26, "2 eV": 19, "3 eV": 12, "5 eV": 5.8}, "plasmonic_quality_−ε1/ε2_at_633_nm": 0.19, "colour_CIELAB": {"L*": 80, "a*": 1, "b*": 1, "C*": 2}, "sunlight_absorbed_by_an_opaque_piece_percent": 40, "daylight_through_a_10_nm_film_percent": 24, "width_of_hyperbolic_range_eV": 0.0, "absorption_of_a_small_sphere_in_water_um2_per_um3": {"400 to 700 nm": 16, "700 to 1350 nm": 4.9}, "mean_interband_ε2_from_800_to_2500_nm": 32}, "structure": {"cell": {"a": 4.996, "c": 11.101}, "sites": [["Ba", "2g", 0, 0.5, 0.2514], ["Au", "1a", 0, 0, 0], ["Au", "2g", 0, 0.5, 0.6185], ["Sn", "1c", 0.5, 0.5, 0.5], ["Sn", "1d", 0, 0, 0.5], ["Sn", "2g", 0, 0.5, 0.8633], ["Sb", "1b", 0.5, 0.5, 0]], "relaxed_in": "r²SCAN", "starting_structure": "a calculated one from the Alexandria database"}, "ground_state": {"method": "r²SCAN", "program": "dft", "energy_above_hull_meV_per_atom": 75, "magnetic_order": "none"}, "notes_on_the_results": {"notes": ["The free electrons' plasma energy is 3.56 eV (4.2 across c and 1.7 along c). The plasmon is given for light polarised across c, where the crystal conducts best. With the transitions between bands, the lowest plasmon lies at 11.14 eV, where that polarisation's ε₁ rises through zero and ε₂, with the free electrons' part, is 0.85.", "For light polarised across c, the ε₂ of the transitions between bands is already over 1 at 0.3 eV, the lowest energy that is looked at, so no onset is given. A clear window, in which it stays under 1 just above the plasmon, is looked for only where the plasmon lies under 5 eV.", "At 633 nm, by axis, ε is −8.2 + 20i across c and 5.1 + 20i along c. Depending on the polarisation, it reflects 63% across c and 50% along c, a contrast of 12 points by the unrounded values.", "The absorption of a small sphere of it in water has no strong, clear peak between 0.5 and 5 eV, but rises to 85 μm² per μm³ by 5 eV. The sphere's plasmon needs ε₁ near −3.5 and a small ε₂.", "From 0.70 eV to 2.59 eV, ε₁ is negative for one polarisation and positive for another, and that is the widest of several such stretches. But to count as hyperbolic it has to be larger in size than ε₂ in both, and no such range is 0.05 eV wide. Within that stretch it comes nearest at 0.91 eV, where ε is −15 + 32i across c and 10 + 22i along c."]}, "run_times": {"this_property": ["r²SCAN single point with independent-particle optics (10 atoms, 216 k-points, 161 bands, k·p interpolation between the k-points): 4.6 min on 4 vCPUs (Intel Xeon)."]}}